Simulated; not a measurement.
{"formula": "Na2MnThSe4", "space_group": "P2/m", "property": "relaxed structure and formation energy", "method": {"name": "r²SCAN+rVV10", "program": "our DFT code"}, "notes": ["A learned potential took the relaxation's first steps, and DFT finished it. No distortion of lower symmetry was looked for, except any that an order of spins or orbitals brings, so the crystal may be unstable against one.", "The values with spin–orbit coupling rest on a further run, with no atom moved and the spins started along c. All the others leave it out. In our tests on ThN and ThTe, the coupling raised the formation energy by 0.01 eV per atom in our DFT code, but by 0.06 and 0.03 in VASP.", "The hull is built from a list of measured and predicted phases of these elements, in the same method. Most of those were relaxed by a learned potential and then loosely by DFT, which in a few left the potential's cell as it was.", "In our tests the cohesive energies of 22 transition metals missed by 0.4 eV per atom on average, and a compound carries its elements' errors in proportion.", "In our tests the cohesive energies of Th to Cm missed by up to 1 eV per atom.", "A label such as Na1 counts that element's sites, in the structure's order.", "Our list of phases has no other structure of this formula, so none was compared.", "Thorium has no stable isotope, so this crystal is radioactive.", "Its gap is called direct or indirect in the zone of the magnetic cell, which is twice as large as the crystal's primitive cell and folds its bands.", "Without a U, the gap in r²SCAN+rVV10 of a compound with moments on an open d shell can be several times too narrow.", "r²SCAN+rVV10 can choose the wrong magnetic order, or give one to a crystal that really has none."], "structure": {"cell": {"a": 6.962, "b": 4.155, "c": 7.295, "beta": 109.17}, "sites": [["Na", "1a", 0, 0, 0], ["Na", "1e", 0.5, 0.5, 0], ["Mn", "1f", 0, 0.5, 0.5], ["Th", "1g", 0.5, 0, 0.5], ["Se", "2m", 0.2286, 0, 0.7229], ["Se", "2n", 0.2461, 0.5, 0.2613]], "relaxed_in": "r²SCAN+rVV10", "before_relaxation": {"source": "a calculated one from the Alexandria database", "space_group": "P2/m", "cell": {"a": 7.006, "b": 4.185, "c": 7.425, "beta": 108.98}, "sites": [["Na", "1a", 0, 0, 0], ["Na", "1e", 0.5, 0.5, 0], ["Mn", "1f", 0, 0.5, 0.5], ["Th", "1g", 0.5, 0, 0.5], ["Se", "2m", 0.2257, 0, 0.7174], ["Se", "2n", 0.2484, 0.5, 0.2653]]}}, "values": {"formation_energy_eV_per_atom": -1.511, "energy_above_hull_meV_per_atom": 41, "cohesive_energy_eV_per_atom": 4.37, "band_gap_eV": 1.45, "gap_is_direct": true, "least_direct_gap_eV": 1.45, "density_g_per_cm3": 5.41, "volume_Å3_per_atom": 24.92, "magnetic_order": "antiferromagnetic", "kind_of_order_is_decided_in_this_method": true, "net_moment_μB_per_formula_unit": 0.0, "formation_energy_with_spin_orbit_eV_per_atom": -1.511, "band_gap_with_spin_orbit_eV": 1.45, "dimensions_of_bonding": 3, "is_polar": false, "nearest_neighbours_Å": {"Mn–Se": 2.79, "Th–Se": 2.87, "Na–Se": 2.96}, "neighbours": {"Na1": "6 Se at 2.96 Å [NaSe₆ octahedron, angles 84 to 96°]", "Na2": "6 Se (2 at 3.00 and 4 at 3.08 Å) [NaSe₆ octahedron, angles 85 to 95°]", "Mn": "6 Se (4 at 2.79 and 2 at 2.82 Å) [MnSe₆ octahedron, angles 84 to 96°]", "Th": "6 Se (2 at 2.87 and 4 at 2.91 Å) [ThSe₆ octahedron]", "Se1": "2 Mn at 2.79 Å, 1 Th at 2.87 Å and 3 Na (1 at 2.96 and 2 at 3.08 Å)", "Se2": "1 Mn at 2.82 Å, 2 Th at 2.91 Å and 3 Na (2 at 2.96 and 1 at 3.00 Å)"}, "lowest_mixture_of_other_formulas": [{"formula": "Na2ThSe3", "space_group": "C2/m", "share_of_atoms": 0.75, "formation_energy_eV_per_atom": -1.76, "structure_is_from": "Alexandria"}, {"formula": "MnSe", "space_group": "P6_3/mmc", "share_of_atoms": 0.25, "formation_energy_eV_per_atom": -0.93, "structure_is_from": "the Materials Project"}], "energy_above_that_mixture_meV_per_atom": 41}, "notes_on_the_results": {"notes": ["Through its 6 Se, Na1 shares edges with 6 Na, 4 Mn and 2 Th, and corners with 6 Th. Through its 6 Se, Na2 shares edges with 6 Na, 2 Mn and 4 Th, and corners with 6 Mn. Through its 6 Se, Mn shares edges with 6 Na, 2 Mn and 4 Th, and corners with 6 Na. Through its 6 Se, Th shares edges with 6 Na, 4 Mn and 2 Th, and corners with 6 Na.", "The formation energy is relative to bcc Na, antiferromagnetic δ-Mn (lower in r²SCAN+rVV10 than its usual form), fcc Th and trigonal Se."], "on_the_method": {"known_error": "On compounds with a large volume per atom in our tests, it missed measured formation enthalpies by 0.06 eV per atom and volumes by 1.7% on average. Its competing phases and elements may have used any of our builds. Put on one zero, their energies agreed within 0.13 meV per atom in nine of ten, but about one magnetic run in fifty ended in another state."}}, "run_times": {"relaxation_and_ground_state": ["The learned potential PET-OMat, first guess at the structure, which DFT may not use (8 atoms): 6 s on 4 vCPUs (AMD EPYC).", "Our DFT code, r²SCAN+rVV10 single point, 13 runs (spin-polarised): from 10 s (8 atoms, 36 k-points, light settings) to 21 s (16 atoms, 16 k-points, light settings) on 4 vCPUs (Intel Xeon), summing to 3.0 min.", "Our DFT code, r²SCAN+rVV10 single point, 3 runs (spin-polarised): from 11 s (8 atoms, 200 k-points) to 17 s (8 atoms, 240 k-points) on 16 vCPUs, summing to 40 s.", "Our DFT code, r²SCAN+rVV10 relaxation (8 atoms, 48 k-points, spin-polarised, 6 steps): 9 s on 16 vCPUs (Intel Xeon).", "Our DFT code, r²SCAN+rVV10 single point with band energies, 3 runs (16 atoms, spin-polarised): from 7 s (16 k-points, bands at 11 k-points) to 36 s (120 k-points, bands at 72 k-points) on 16 vCPUs, summing to 63 s.", "Our DFT code, r²SCAN+rVV10+SOC single point with band energies (16 atoms, 16 k-points, bands at 11 k-points): 22 s on 16 vCPUs (Intel Xeon).", "Together these used 48 vCPU-minutes."]}}